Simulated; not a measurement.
{"formula": "Tm5(BO3)2F9", "space_group": "C2/c", "property": "refractive index and optical absorption", "method": {"name": "r²SCAN by independent particles, moved to HSE06's gap, without excitons, local fields, phonons or spin–orbit coupling", "program": "our DFT code", "known_error": "We have no test with 4f electrons held in the core, and in our tests on 54 other crystals with direct gaps over 1.2 eV, it missed the refractive index measured below the gap by 3% on average."}, "notes": ["The 4f electrons of Tm are held in the core, so every transition from or to them is missing, and the real crystal can absorb light below these onsets.", "The onsets share the error of HSE06's gap. In our tests on 19 crystals other than halides to which it gave over 6 eV, HSE06 missed the measured gap, mostly an edge of absorption, by 0.65 eV on average, and was usually too narrow.", "The remaining notes are on the crystal's structure and ground state.", "Tm is calculated as trivalent, with its 4f electrons held in the core, so their moment and levels are left out. Its PAW file is pslibrary's, regenerated with an added f projector that was set by agreement with VASP.", "Tm's empty 4f level may really lie below the conduction band, and narrow the gap.", "The gap in r²SCAN is usually too narrow, unless a real 4f level lies inside it."], "structure": {"cell": {"a": 20.098, "b": 5.952, "c": 8.125, "beta": 100.21}, "sites": [["Tm", "4e", 0, 0.1118, 0.25], ["Tm", "8f", 0.1097, 0.3891, 0.9072], ["Tm", "8f", 0.1939, 0.122, 0.3199], ["B", "8f", 0.1113, 0.0965, 0.5633], ["O", "8f", 0.0906, 0.2412, 0.4343], ["O", "8f", 0.0925, 0.1037, 0.718], ["O", "8f", 0.1596, 0.0609, 0.0397], ["F", "4e", 0, 0.4875, 0.25], ["F", "8f", 0.0316, 0.1839, 0.9882], ["F", "8f", 0.1322, 0.4281, 0.1861], ["F", "8f", 0.2107, 0.425, 0.4815], ["F", "8f", 0.2258, 0.2193, 0.7862]], "relaxed_in": "r²SCAN", "starting_structure": "a calculated one from the Materials Project"}, "values": {"refractive_index_at_long_wavelengths": 1.67, "electronic_permittivity": 2.78, "refractive_index_at_589_nm": 1.68, "refractive_index_at_589_nm_by_polarisation": {"nearly perpendicular to the bc plane": 1.66, "at 3° from c": 1.69, "along b": 1.69}, "birefringence_at_long_wavelengths": 0.028, "birefringence_at_589_nm": 0.029, "abbe_number": 86, "onset_of_direct_absorption_at_1_per_μm_eV": 8.61, "onset_above_band_gap_eV": 0.46, "onset_of_direct_absorption_at_10_per_μm_eV": 8.88, "direct_absorption_at_589_nm_per_μm": 0, "efficiency_of_an_ideal_solar_cell_0.5_μm_thick_by_direct_absorption_percent": 0.0}, "ground_state": {"method": "r²SCAN", "program": "our DFT code", "energy_above_hull_meV_per_atom": 17, "magnetic_order_without_4f_moments": "none"}, "notes_on_the_results": {"notes": ["Every transition is moved up by 1.20 eV, which makes the least direct gap 8.14 eV, as in HSE06. That is also its band gap.", "The transition across r²SCAN's least direct gap, at Γ, is weak: its Kane energy 2|p|²/m is 0.03 eV, as a mean over polarisations. That is summed over the 2 transitions within about 0.03 eV of the lowest. The first transition at that point whose mean Kane energy is 1 eV or more lies 0.69 eV higher.", "Direct absorption that is under 1 per μm, but can still matter in a thick piece, begins at the least direct gap of 8.14 eV.", "Some polarisation reaches 1 per μm at 8.57 eV, and at 8.73 eV all of them do, a spread of 0.16 eV. The first polarisation lies along b and the last at 14° from a, 90° apart.", "Up to 15 eV, the mean ε₂, smoothed by 0.1 eV, has a peak of 4.5 at 12.2 eV."]}, "run_times": {"this_property": ["Our DFT code, HSE06 single point with band energies (44 atoms, 15 k-points, bands at 5 k-points): 7.6 min on 16 vCPUs (AMD EPYC).", "Our DFT code, r²SCAN single point with independent-particle optics (44 atoms, 36 k-points, 18-point k-mesh for the optics, 336 bands, k·p interpolation between the k-points): 63 s on 16 vCPUs (AMD EPYC).", "Our DFT code, r²SCAN single point with independent-particle optics (44 atoms, 36 k-points, 1 k-point for the optics, 136 empty bands): 32 s on 16 vCPUs (AMD EPYC).", "Together these used 2.5 vCPU-hours."]}}